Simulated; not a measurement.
{"step": "AlF2* → AlF* + F*", "face": "Rh(100)", "about": "Part of a network of reactions for the thermal atomic layer deposition of Rh on itself. The slab was cut from the crystal at rev-vdW-DF2's lattice (a = 3.811 Å), and is 7.6 Å thick, with its lowest 60% of atoms held. In rev-vdW-DF2 its surface energy is 14% above that of the lowest face that was tried, (111). In rev-vdW-DF2's tests of this slab with Cl, CO and an adatom, a finer k-mesh than the energies' moved an energy of adsorption by up to 0.01 eV (0.6%), a wider cell (where the site was the same) by 0.007 eV (0.4%), and more held layers by 0.02 eV (1.1%), where the percentages are of those energies' mean size.", "method": "Plane-wave PAW DFT in our DFT code. rev-vdW-DF2 made the structures and vibrations, from starts that learned potentials proposed, and r²SCAN+rVV10, optB88-vdW and RPBE are single points on those structures. optB88-vdW is close kin to rev-vdW-DF2, so their agreement shows little, and RPBE has no dispersion, so it binds large fragments too weakly. A star marks what is adsorbed. Each fragment is alone in its cell on a clean face, where a film that grows is crowded and rough. Energies are electronic, with no zero-point energy unless they say so. The slab is Rh80, with its lowest 48 atoms held, in a cell of 1.16 nm² by 25 Å, with a dipole correction. Its k-mesh is 2×2 shifted for structures and 3×3 for energies, which are extrapolated from a Gaussian smearing of 0.2 eV. Each energy had a search for lower electronic states. rev-vdW-DF2's also tested for a magnet, and the other methods have spin only where it found one. Wavenumbers are with the slab held still, so by the reduced mass the stretch of a bond to one of its atoms is too low, by up to about half where that atom is much the lighter. Reactants and products are each at their lowest found, and apart, from runs that aren't among those timed here. Atoms count as bonded within 1.22 times the sum of their covalent radii plus 0.1 Å, and hollows of different stacking aren't told apart.", "search": "The learned potential PET-MAD began 18 scans and 40 guesses with the bonds half made, and refined the lowest, which it also tried at 24 other places. Another learned potential climbed from 32 copies of the lowest tops. DFT tried 2 of the lowest paths, and a lower one may exist. Moves between sites and conformers are taken to be faster than the step. One calculator jumped between all these structures, which is the likely cause of any warning on its trajectory's energy.", "known_errors": ["Against 15 barriers of small molecules on Ru, Rh, Ir and NiAl, derived from measurements (three are those of functionals that match molecular beams, one of them RPBE), the mean absolute error was 0.41 eV (46% of the mean size) in rev-vdW-DF2, 0.50 (55%) in r²SCAN+rVV10, 0.35 (39%) in optB88-vdW and 0.16 (18%) in RPBE. On average rev-vdW-DF2 put the 7 from the gas 0.56 eV (77%) too low, the 5 splittings on the surface 0.29 eV (31%) too low and the 3 recombinations 0.28 eV (22%) too high. In rev-vdW-DF2, 29 differences between them of over 0.2 eV (0.87 on average) were 58% off, and 86% had the right sign. So rev-vdW-DF2 missed our pass mark (0.2 eV and 25%, with differences under 50% off and 85% right in sign). RPBE met it. Trends between faces are barely tested. No measured case had a halogen, a precursor or a large ligand, or was on Mo or a silicide.", "In all 26 whole reactions that were checked against tabulated enthalpies (of metal halides, carbonyls and RuO₄), all four methods put the way from the gaseous precursor to the film too far uphill, by a mean 1.6 to 1.9 eV a molecule (47% to 57% of the mean size). Their spread doesn't show this error, and how it's shared among the steps is unknown.", "A random 162 steps were searched again on PET-MAD alone, about three times as hard and from another seed. In rev-vdW-DF2 its top was over 0.1 eV lower (about 14% of a typical barrier) in 24, and that much higher in 11. Only 10 of the lower ones were converged saddles that lead to the products, and those were at most 0.5 eV lower.", "As a test of the program alone, VASP made r²SCAN+rVV10 single points on the same structures for 1099 steps of smaller fragments without spin. Its barriers differed from our DFT code's by a mean 0.004 eV (0.6% of their mean size), and by at most 0.03."], "outcome": "The top is a saddle that was converged on DFT's forces, with a negative curvature along its mode. DFT relaxations from its two sides gave the structures before and after it. Those could stop at 0.05 eV/Å, so either may be a shelf and no true minimum.", "top_above_the_reactants_eV": {"rev-vdW-DF2": 0.84, "r²SCAN+rVV10": 0.84, "optB88-vdW": 0.86, "RPBE": 0.88, "range": "0.04 eV, 5% of their mean size (0.02 eV without RPBE)"}, "reaction_energy_eV": {"rev-vdW-DF2": 0.49, "r²SCAN+rVV10": 0.41, "optB88-vdW": 0.52, "RPBE": 0.56, "range": "0.15 eV, 30% of their mean size (0.11 eV without RPBE)", "signs": "agree"}, "rates": {"about": "By transition-state theory, at kT/h over the highest in free energy of the top and the two sides, with no tunnelling, diffusion or count of equivalent paths. Where two fragments meet, a constant is per site, and is to be multiplied by both coverages. The adsorbate's atoms vibrate harmonically on a rigid slab, with imaginary modes and those under 50 cm⁻¹ raised to that, which understates the entropy of what is loosely bound.", "°C": [200, 300, 400], "forward": {"rev-vdW-DF2_zero_point_change_to_the_top_eV": -0.02, "rev-vdW-DF2_prefactor_over_the_top_at_300_°C_per_s": "1.9e+12", "log10_rate_constant_per_s": {"rev-vdW-DF2": [3.5, 5.1, 6.2], "r²SCAN+rVV10": [3.5, 5.1, 6.2], "optB88-vdW": [3.3, 4.9, 6.0], "RPBE": [3.1, 4.7, 5.8], "range": [0.4, 0.4, 0.4], "range_without_RPBE": [0.2, 0.2, 0.2]}}, "backward": {"rev-vdW-DF2_zero_point_change_to_the_top_eV": -0.01, "rev-vdW-DF2_prefactor_over_the_top_at_300_°C_per_s": "5.7e+12", "log10_rate_constant_per_s": {"rev-vdW-DF2": [9.1, 9.8, 10.3], "r²SCAN+rVV10": [8.4, 9.1, 9.7], "optB88-vdW": [9.2, 9.9, 10.3], "RPBE": [9.4, 10.0, 10.5], "range": [1.0, 0.9, 0.8], "range_without_RPBE": [0.8, 0.8, 0.6]}}}, "in_rev-vdW-DF2": {"apart": {"AlF2*": "Al to 4 Rh; F to 1 Rh", "AlF*": "Al to 4 Rh", "F*": "F to 2 Rh"}, "along_the_path": {"before": {"eV_against_the_top_on_the_structures_mesh": -0.82, "parting_Al1–F2_Å": 1.73, "bonded": "Al to 4 Rh; F to 1 Rh"}, "top": {"eV_against_the_top_on_the_structures_mesh": 0.0, "parting_Al1–F2_Å": 2.46, "bonded": "Al to 4 Rh; F to 1 Rh"}, "after": {"eV_against_the_top_on_the_structures_mesh": -0.25, "parting_Al1–F2_Å": 3.28, "bonded": "Al to 4 Rh; F to 2 Rh"}}, "at_the_top": {"bonds_to_the_slab_Å": {"Al1–Rh(s)": [2.52, 2.54, 2.61, 2.64], "F2–Rh(s)": [2.08]}, "own_bonds_Å": {"Al1–F3": 1.66}, "bader_charge_e": 0.52, "bader_charges_e": {"Al1": 2.04, "F2": -0.66, "F3": -0.86}, "work_function_eV": {"clean": 5.37, "with_it": 6.04}, "d_band_centre_of_the_bonded_atoms_when_clean_eV": -1.69, "largest_move_of_a_slab_atom_Å": 0.07, "wavenumbers_cm-1": "207i 81 85 97 147 178 220 379 826", "structure_Å": "Al1 0.00 0.00 1.74; F2 1.09 2.20 1.84; F3 -0.07 -0.18 3.39; Rh(s) -1.32 -1.45 0.02; Rh(s) -1.35 1.24 -0.01; Rh(s) 1.37 -1.47 0.03; Rh(s) 1.41 1.20 0.04"}}, "run_times": ["a search for a fragment's poses with the learned potential PET-MAD (83 atoms): 550 s on 16 vCPUs (AMD EPYC).", "a search for a step's saddles with the learned potential PET-MAD (83 atoms): 327 s on 16 vCPUs (Intel Xeon).", "rev-vdW-DF2 search for a saddle and its ends in our DFT code, with the learned potential PET-MAD choosing the steps (83 atoms): 764 s on 16 vCPUs (AMD EPYC).", "rev-vdW-DF2 relaxation of a slab in our DFT code (80 atoms): 67 s on 16 vCPUs (Intel Xeon).", "rev-vdW-DF2 single point on a slab in our DFT code, with a search for lower electronic states, 3 runs (80 to 83 atoms): 36 to 509 s each on 16 vCPUs (AMD EPYC).", "r²SCAN+rVV10 single point on a slab in our DFT code, with a search for lower electronic states, 2 runs (80 to 83 atoms): 157 to 203 s each on 16 vCPUs (AMD EPYC).", "optB88-vdW single point on a slab in our DFT code, with a search for lower electronic states, 2 runs (80 to 83 atoms): 107 to 129 s each on 16 vCPUs (Intel Xeon).", "RPBE single point on a slab in our DFT code, with a search for lower electronic states, 2 runs (80 to 83 atoms): 86 to 153 s each on 16 vCPUs (Intel Xeon).", "searches for saddles and their ends with a learned potential, and not DFT (83 atoms): 10 s on one shared H100.", "rev-vdW-DF2 force constants of an adsorbate by finite differences in our DFT code (83 atoms): 286 s on 16 vCPUs (AMD EPYC)."]}